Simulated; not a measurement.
{"formula": "KCoZrS3", "space_group": "P2_1/m", "property": "effective masses", "method": {"name": "r²SCAN without spin–orbit coupling or phonons, as the bare bands' conductivity masses, averaged over each edge's carriers at 300 K", "program": "The DFT code and BoltzTraP2 26.3.1", "known_error": "We have no test on magnets or on bands as narrow as its holes', whose masses depend strongly on the functional, and whose real carriers often hop as small polarons."}, "notes": ["A carrier's mass is the harmonic mean over directions.", "The distance to the next band is the least at one k-point, among the states within 0.1 eV of the edge.", "The moments are held in their order, which a real crystal may have lost at 300 K. Another order, even of nearly the same energy, can halve or double a heavy mass.", "Values are capped at 50 mₑ. A heavier mass is only rough, and the interpolation's noise can make it far too light.", "Coordinates of k are in the reciprocal axes of the conventional cell.", "The remaining notes are on the crystal's structure and ground state.", "r²SCAN's large moments can open a gap in a chalcogenide or pnictide of Fe, Co or Ni that is really a metal, as FeSe is, though a real gap may also be over twice as wide.", "r²SCAN can choose the wrong magnetic order, or give one to a crystal that really has none."], "caution": "Some of these results are doubtful; see the notes after them.", "structure": {"cell": {"a": 8.527, "b": 3.707, "c": 9.134, "beta": 111.44}, "sites": [["K", "2e", 0.2213, 0.25, 0.2454], ["Co", "2e", 0.0808, 0.25, 0.6048], ["Zr", "2e", 0.6871, 0.25, 0.1642], ["S", "2e", 0.1166, 0.25, 0.864], ["S", "2e", 0.5338, 0.25, 0.8519], ["S", "2e", 0.7898, 0.25, 0.4613]], "relaxed_in": "r²SCAN", "starting_structure": "a calculated one from the Alexandria database"}, "values": {"electron_mass_mₑ": 0.73, "electron_masses_by_direction_mₑ": {"along b": 0.37, "at 14° from the normal to the bc plane": 0.95, "at 14° from c": 2.8}, "electron_density_of_states_mass_mₑ": 0.94, "effective_density_of_conduction_states_at_300_K_per_cm3": 2.3e+19, "conduction_bottom_at": "zone-boundary point k = (0, 0, 0.5)", "distance_to_the_next_conduction_band_of_its_spin_eV": 0.26, "hole_mass_mₑ": 5.6, "hole_masses_by_direction_mₑ": {"along b": 2.0, "at 4° from [101]": 35, "at 8° from [10−1]": "over 50"}, "hole_density_of_states_mass_mₑ": 11, "effective_density_of_valence_states_at_300_K_per_cm3": 8.9e+20, "valence_top_at": "near k = (0.1, 0.11, 0.15)", "distance_to_the_next_valence_band_of_its_spin_eV": 0.41}, "ground_state": {"method": "r²SCAN", "program": "dft", "energy_above_hull_meV_per_atom": 0, "magnetic_order": "antiferromagnetic"}, "notes_on_the_results": {"notes": ["Holes, whose edge lies at a point near k = (0.1, 0.11, 0.15): 2.04 mₑ along b, 35.1 at 4° from [101] and 67 at 8° from [10−1], with a harmonic mean of 5.62. Their density-of-states mass, with all bands and valleys, is 10.8 mₑ. At the edge's own wavevector, the next band of its spin lies 0.69 eV lower. Among the states within 0.1 eV of the edge, that vertical distance falls to about 0.41 eV.", "HSE06 puts the valence top at Γ, so the holes' masses may differ from these.", "The gap of these bands, 0.54 eV, is well under HSE06's, 1.04, but HSE06 can overstate the gaps of such compounds, so either may be the nearer.", "The real crystal may be a metal, without these band edges.", "The remaining notes are on the crystal's structure and ground state.", "Against the structure on which the magnetic orders were first compared, the lowest one's relaxation shifts atoms by up to 0.09 Å."]}, "run_times": {"this_property": ["r²SCAN single point with band energies, 7 runs (12 atoms, 144 k-points, spin-polarised): from 16 s (bands at 59 k-points) to 1.7 min (bands at 320 k-points) on 16 vCPUs, summing to 7.0 min.", "BoltzTraP2, band interpolation and Boltzmann transport (12 atoms, 8 bands, 715 irreducible k-points): 44 s on 4 vCPUs (Intel Xeon).", "Together these used 1.9 vCPU-hours."]}}